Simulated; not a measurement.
{"formula": "Ta2CN", "space_group": "P4/mmm", "property": "optical response and colour of a metal", "method": {"name": "r²SCAN", "program": "dft", "known_error": "In our tests on 21 metals, its reflectance near 633 nm missed the measured one by 4 percentage points in the median, but by 19 to 28 in copper, TiN and AuAl₂, and in an earlier test by 38 in VN."}, "notes": ["The spectrum is that of independent particles, without local fields or spin–orbit coupling. The free electrons' damping isn't calculated, but taken as 0.1 eV. The transitions between bands are smeared by 0.1 eV, and their lifetimes, which would smooth peaks and dips, are left out.", "A reflectance is a flat surface's at normal incidence, and the colour is that of its mirror reflection in daylight. They and ε are means over polarisations. The film is free-standing and has that mean ε, and the sunlight is AM1.5G. The sphere is far smaller than the wavelength, and a value for a range is a mean over photon energy.", "The lowest plasmon is taken as the first energy at which ε₁ rises through zero with an ε₂ under 2, or under 5 if that zero is sharp."], "values": {"unscreened_plasma_energy_of_free_electrons_eV": 9.32, "least_unscreened_plasma_energy_over_polarisations_eV": 9.2, "polarisation_of_plasmon_and_onset": "none, as they are those of the mean ε", "lowest_plasmon_eV": null, "interband_onset_eV": null, "reflectance_percent": {"450 nm": 71, "550 nm": 86, "633 nm": 87, "650 nm": 88}, "permittivity_at_633_nm": {"ε1": -24, "ε2": 8.9}, "interband_ε2": {"0.5 eV": 61, "0.75 eV": 39, "1 eV": 23, "1.25 eV": 19, "1.5 eV": 17, "2 eV": 7.2, "3 eV": 3.7, "5 eV": 8.0}, "plasmonic_quality_−ε1/ε2_at_633_nm": 2.7, "colour_CIELAB": {"L*": 94, "a*": -3, "b*": 11, "C*": 11}, "sunlight_absorbed_by_an_opaque_piece_percent": 16, "daylight_through_a_10_nm_film_percent": 36, "width_of_hyperbolic_range_eV": 0.0, "absorption_of_a_small_sphere_in_water_um2_per_um3": {"400 to 700 nm": 28, "700 to 1350 nm": 1.4}, "mean_interband_ε2_from_800_to_2500_nm": 30}, "structure": {"cell": {"a": 3.129, "c": 4.434}, "sites": [["Ta", "1a", 0, 0, 0], ["Ta", "1d", 0.5, 0.5, 0.5], ["C", "1b", 0, 0, 0.5], ["N", "1c", 0.5, 0.5, 0]], "relaxed_in": "r²SCAN", "starting_structure": "an ordered model of a disordered alloy, made by putting other elements into a structure from the Materials Project or the Crystallography Open Database and relaxing it with the learned potential PET-OMat"}, "ground_state": {"method": "r²SCAN", "program": "dft", "energy_above_hull_meV_per_atom": 178, "magnetic_order": "none"}, "notes_on_the_results": {"notes": ["The free electrons' plasma energy is 9.32 eV (9.4 across c and 9.2 along c). The mean ε₁ first rises through zero at 3.51 eV, but with an ε₂ of 4.5 that is too damped to count as a plasmon. With such a loss a zero counts only if its width is under a fifth of its energy, and this one's width is 1.56 eV. The mean ε has no plasmon up to 24 eV.", "Up to 8 eV, the mean ε₂ of the transitions between bands has a local peak of 10 at 5.6 eV. It is already over 1 at 0.3 eV, the lowest energy that is looked at, so no onset is given.", "At 633 nm, depending on the polarisation, it reflects 90% across c and 83% along c, a contrast of 7 points.", "Between 0.5 and 5 eV, a small sphere of it in water absorbs with its most prominent peak at 3.04 eV, where its cross-section for each volume is 80 μm² per μm³ and ε is −3.4 + 4.0i. The sphere's plasmon needs ε₁ near −3.5 and a small ε₂.", "From 7.20 eV to 7.76 eV, ε₁ is negative for one polarisation and positive for another. But to count as hyperbolic it has to be larger in size than ε₂ in both, and no such range is 0.05 eV wide. Within that stretch it comes nearest at 7.48 eV, where ε is 1.5 + 8.6i across c and −0.63 + 7.4i along c.", "The remaining notes are on the crystal's structure and ground state.", "Another structure of this formula, one from the Materials Project in space group I4_1/amd, lies 20 meV per atom below the crystal."]}, "run_times": {"this_property": ["r²SCAN single point with independent-particle optics (4 atoms, 1,372 k-points, 26 empty bands): 9.1 min on 4 vCPUs (AMD EPYC)."]}}